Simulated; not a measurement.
{"material": "amorphous Si₈₈Zr₁₂ oxynitride with 72% N", "nominal_atomic_percent": {"N": 42.86, "O": 16.67, "Si": 35.62, "Zr": 4.86}, "how_its_cells_were_made": "The learned potential PET-MAD-S 1.6 cooled 6 melts of about 100 atoms (starting temperature 3600 to 4200 K) at 79 to 93 K/ps, with its pressure corrected to DFT's, to 45% of their starting temperature, and then to 300 K in a few ps. VASP, in r²SCAN+rVV10 without spin, then relaxed each glass's atoms and volume at 0 K. Springs kept the hot anions from pairing. So fast a quench leaves more disorder than a real glass has, and the composition may really crystallise or unmix.", "cell": "Number 1 of 6. One cell's values scatter about the glass's.", "atoms_in_the_cell": {"N": 42, "O": 17, "Si": 35, "Zr": 5}, "structure": {"method": "A learned potential's quench, last relaxed in r²SCAN+rVV10 by our DFT code.", "cubic_cell_side_angstrom": 10.652, "positions_angstrom": {"N": [[4.76, 5.52, 5.69], [5.43, 9.83, 3.66], [5.55, 6.32, 10.56], [3.29, 1.07, 3.76], [2.85, 5.6, 0.18], [6.35, 5.13, 1.9], [9.03, 6.56, 5.66], [0.33, 4.7, 5.02], [7.74, 10.64, 5.54], [10.55, 4.3, 10.42], [2.96, 8.03, 10.41], [2.5, 9.43, 4.55], [0.51, 7.39, 4.09], [4.58, 3.59, 0.06], [5.77, 10.59, 0.3], [3.17, 3.34, 5.3], [0.65, 7.6, 6.63], [6.57, 8.22, 1.63], [9.63, 4.79, 7.82], [6.8, 5.88, 4.37], [4.23, 6.8, 2.37], [3.16, 0.13, 9.85], [4.72, 3.59, 7.67], [2.35, 5.37, 6.47], [0.54, 1.09, 9.33], [5.91, 8.07, 6.16], [9.67, 9.82, 7.79], [1.38, 6.14, 8.79], [2.66, 2.83, 9.34], [0.23, 8.13, 9.78], [7.09, 2.5, 6.79], [2.63, 5.13, 3.37], [1.15, 10.0, 0.92], [5.26, 1.44, 8.7], [7.09, 5.51, 7.28], [7.86, 8.48, 4.02], [0.08, 10.05, 5.23], [8.6, 2.91, 4.53], [9.98, 3.96, 2.55], [9.44, 10.44, 10.56], [1.12, 6.82, 1.48], [9.57, 8.43, 1.77]], "O": [[4.9, 1.41, 5.81], [10.45, 1.89, 1.22], [8.44, 1.59, 9.13], [7.06, 3.99, 10.02], [9.52, 1.39, 6.53], [4.42, 6.74, 8.38], [7.55, 10.39, 2.08], [0.65, 2.2, 4.31], [5.08, 9.37, 8.46], [1.87, 3.36, 1.31], [5.37, 3.07, 3.69], [2.26, 0.99, 7.25], [7.47, 2.5, 1.58], [3.8, 9.71, 1.81], [3.06, 8.13, 7.09], [9.07, 6.29, 2.97], [8.93, 7.35, 8.21]], "Si": [[0.16, 4.95, 8.98], [10.36, 9.07, 0.43], [0.21, 3.5, 1.21], [3.7, 10.09, 3.58], [1.06, 8.72, 5.01], [8.64, 6.1, 7.23], [4.38, 2.87, 9.17], [8.15, 6.82, 4.24], [8.1, 1.77, 5.69], [2.15, 1.24, 8.84], [6.63, 9.34, 4.92], [5.72, 6.77, 1.56], [10.64, 6.35, 5.36], [4.85, 10.63, 9.49], [2.07, 6.8, 7.3], [9.4, 10.42, 6.17], [2.75, 9.63, 0.41], [8.01, 8.83, 2.35], [2.84, 3.84, 0.11], [6.21, 6.24, 5.98], [5.91, 4.67, 0.28], [3.81, 4.45, 6.53], [4.04, 6.73, 9.99], [4.25, 2.21, 4.49], [4.68, 8.15, 7.45], [10.46, 7.16, 2.54], [2.69, 6.15, 2.03], [5.51, 2.12, 7.12], [2.03, 4.59, 4.85], [1.51, 6.97, 10.38], [0.29, 0.71, 0.32], [10.26, 8.25, 8.16], [10.22, 3.37, 4.15], [5.74, 9.75, 1.85], [9.65, 0.48, 8.9]], "Zr": [[7.59, 1.02, 0.39], [4.83, 5.08, 3.67], [7.88, 3.94, 2.84], [7.84, 3.72, 8.24], [1.74, 0.85, 5.26]]}}, "density": {"method": "The volume that VASP's r²SCAN+rVV10 gave after the learned potential's quench.", "known_error": "It was 4% from the measured density (root mean square) in 45 oxide glasses and dense films.", "g_per_cm3": 3.16}, "thermal_conductivity": {"method": "Calculated by the harmonic theory of Allen and Feldman, in r²SCAN+rVV10 without spin, by our plane-wave PAW DFT code. That relaxed the cell's atoms again at its volume, to 0.003 eV/Å, and found its force constants by perturbation theory, at 500 eV and Γ. They were interpolated to 4×4×4 wavevectors, with the long-ranged forces of the Born charges. A mode's diffusivity sums its couplings to the others by the heat flux, and we gave that sum's delta function a Gaussian's standard deviation of 1.7 meV, which is four spacings of the lower half of the modes. The modes have Bose–Einstein statistics, and the structure is frozen at every temperature. Anharmonicity, the long free paths of sound waves, any electrons' heat and a film's interfaces are left out.", "known_error": "It usually reads low, and it failed its check on films. For about 55 bulk oxide glasses at room temperature, it gave a median 0.8 of the measured value, and 0.65 to 1.1 for eight in ten. About a quarter of those were measured as diffusivities, which we multiplied by our own heat capacities. For 19 oxide and nitride films the median was 0.8 too, but that range was 0.5 to 1.6, and it predicted the changes between one laboratory's films no better than assuming none. In–Zn and In–Ga–Zn oxides read 0.45 to 0.75, and no oxide of Hf or Zr could be checked. Other temperatures are nearly unchecked, and the cold values can be much lower still, as Si₃N₄'s was at 100 K.", "at_300_k_w_per_m_k": 1.06, "along_x_y_and_z_at_300_k_w_per_m_k": [1.13, 0.981, 1.08], "by_temperature_w_per_m_k": {"100 K": 0.41, "150 K": 0.64, "200 K": 0.82, "250 K": 0.957, "300 K": 1.06, "400 K": 1.21, "500 K": 1.29, "600 K": 1.35}}, "dielectric_response": {"method": "Perturbation theory in r²SCAN+rVV10 by our DFT code, on a shifted 2×2×2 mesh, with the ions' part from the harmonic modes at Γ. One soft mode can dominate that part in a cell.", "known_error": "These weren't themselves checked against measurements. In 356 oxide cells both constants were a median 2% above those of a method in VASP, whose static constant erred by about 25% against measured oxides. That one was 1.6 to 1.8 times too high for five of nine films with much La or Zr, and only 0.4 to 0.6 of the four highest measured constants, those of Nb₂O₅, SrTa₂O₆, LaLuO₃ and a bismuth borate.", "electronic_dielectric_constant": 3.84, "static_dielectric_constant": 9.71, "mean_born_charges_e": {"N": -2.42, "O": -2.11, "Si": 3.28, "Zr": 4.59}}, "run_times": ["r²SCAN+rVV10 relaxation, perturbation theory with a field and Allen–Feldman sums in our DFT code (99 atoms): 414 s on 16 vCPUs (AMD EPYC)."]}